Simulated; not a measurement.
{"formula": "KGdW2O8", "space_group": "C2/c", "property": "surface energy and band edges", "of": {"face": "(1 1 -2)", "termination": "2 O, with O at 0.89 Å beneath it as cut"}, "method": {"name": "r²SCAN on a slab, with HSE06 for the band edges that are marked so", "program": "dft", "known_error": "Magnets with a gap are untested, and on ten faces of other crystals ionisation energies were on average 0.8 eV too low in r²SCAN and 0.4 eV off in HSE06, and up to 1.7 and 1.1 too low."}, "notes": ["The slab was started in the crystal's magnetic order, and no other was tried at the face.", "The band edges are the crystal's own, and leave out the face's states in the gap.", "The moments are sizes, for each element's outermost atoms, however deep those lie. Each is within a sphere whose radius is about 0.4 of its atom's shortest bond, so a change in that bond at the face changes the value by that alone.", "The cut isn't flat, but goes round some atoms.", "The slab's atoms weren't shaken in DFT, so any distortion that orders the orbitals at the face may have been missed. In our tests with a U on six faces whose ions have a choice of orbitals, shaking lowered two surface energies, by 12 and 23%.", "The slab is bare and stoichiometric. A learned potential (PET-OMat, with Tb for Gd) chose its cut and starting positions, from which r²SCAN relaxed it, with its middle held. A reconstruction may have been missed.", "The values leave out spin–orbit coupling.", "The remaining notes are on the crystal's structure and ground state.", "A real form can lie above another if it is made at high pressure or temperature. DFT can also misrank two forms, as r²SCAN puts rutile above anatase, and hcp Co above bcc.", "In a wide-gap oxide of Ti, V, Nb, Ta, Mo or W, the gap in r²SCAN is typically 0 to 15% below the measured edge of absorption, by our tests.", "r²SCAN can choose the wrong magnetic order, or give one to a crystal that really has none."], "caution": "Some of these results are doubtful; see the notes after them.", "values": {"surface_energy_J_per_m2": 0.74, "ionisation_energy_eV": 7.45, "electron_affinity_eV": 3.88, "ionisation_energy_hse06_eV": 8.26, "electron_affinity_hse06_eV": 3.6, "gap_at_face_eV": 2.7, "filled_surface_states_above_valence_top_eV": 0.5, "empty_surface_states_below_conduction_bottom_eV": 0.37, "tensile_surface_stress_averaged_over_directions_N_per_m": 0.7, "outer_atoms_move_out_from_slab_middle_A": {"O": -0.07}, "moment_within_spheres_of_topmost_atoms_μB": {"Gd": 6.83}, "their_moment_within_spheres_in_the_crystal_μB": {"Gd": 6.88}}, "structure": {"cell": {"a": 8.372, "b": 10.141, "c": 7.587, "beta": 90.9}, "sites": [["K", "4e", 0, 0.1828, 0.25], ["Gd", "4e", 0, 0.7528, 0.25], ["W", "8f", 0.1929, 0.5004, 0.4828], ["O", "8f", -0.0043, 0.3801, 0.0195], ["O", "8f", 0.1764, 0.1238, 0.9266], ["O", "8f", 0.1728, 0.1299, 0.5662], ["O", "8f", 0.1825, 0.4351, 0.7522]], "relaxed_in": "r²SCAN", "starting_structure": "a calculated one from the Materials Project", "slab": {"atoms": 144, "thickness_A": 19.7, "surface_cell": {"a": 6.58, "b": 15.12, "gamma": 99.8}}}, "ground_state": {"method": "r²SCAN", "program": "dft", "energy_above_hull_meV_per_atom": 6, "magnetic_order": "ferromagnetic", "kind_of_order_is_decided_in_this_method": false}, "notes_on_the_results": {"notes": ["The surface energy isn't converged with thickness, or else the two slabs' spins or orbitals are in different states: a thinner slab gives 0.63 J/m².", "The cut breaks 8.2 K–O (2.66 to 2.94 Å), 6.1 Gd–O (2.35 to 2.45 Å) and 4.1 W–O (1.87 to 2.15 Å) bonds per nm², for the two new faces together.", "The remaining notes are on the crystal's structure and ground state.", "The crystal lies 6 meV per atom above another structure of this formula, one built by analogy with a form of KSmW₂O₈, in space group C2/m.", "The magnetic order is undecided, since the lowest states are too close to rank with confidence."]}, "run_times": {"this_property": ["The learned potential PET-OMat, first guess at the structure, which DFT may not use (24 atoms): 9 s on 4 vCPUs (AMD EPYC).", "The learned potential PET-OMat, screening and relaxations of candidate slabs, 3 runs (at most 96 atoms): from 2.3 min (1 face) to 23 min (17 faces) on 16 vCPUs (AMD EPYC), summing to 32 min.", "r²SCAN relaxation in a fixed cell, 6 runs (spin-polarised, cell with vacuum): from 68 s (72 atoms, 9 k-points, 7 steps) to 9.2 min (144 atoms, 6 k-points, 8 steps) on 16 vCPUs (Intel Xeon), summing to 23 min.", "r²SCAN single point, 12 runs (spin-polarised): from 18 s (24 atoms, 60 k-points) to 6.3 min (144 atoms, 8 k-points, cell with vacuum) on 16 vCPUs (Intel Xeon), summing to 20 min.", "r²SCAN single point with band energies, 3 runs (spin-polarised, cell with vacuum): from 2.5 min (72 atoms, 12 k-points, bands at 20 k-points) to 22 min (144 atoms, 8 k-points, bands at 17 k-points) on 16 vCPUs (Intel Xeon), summing to 34 min.", "r²SCAN single point with band energies, 2 runs (24 atoms, bands at 1 k-point, spin-polarised): 37 s (3×3×3 k-mesh) and 40 s (24 k-points) on 4 vCPUs (Intel Xeon).", "HSE06 single point with band energies (24 atoms, 3×3×3 k-mesh, bands at 3 k-points, spin-polarised): 98 s on 16 vCPUs (Intel Xeon).", "HSE06 single point, 3 runs (spin-polarised, cell with vacuum): from 1.9 min (48 atoms, 4 k-points) to 4.1 min (96 atoms, 2 k-points) on 16 vCPUs (Intel Xeon), summing to 9.5 min.", "Together these used 32 vCPU-hours.", "These runs were for 3 cuts of its faces together."]}}